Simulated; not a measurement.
{"formula": "Rb2WO4", "space_group": "C2/m", "property": "electronic permittivity and Born charges", "method": {"name": "HSE06 perturbation theory, with the ions held, on the structure from r²SCAN", "program": "dft", "known_error": "In our tests of HSE06 on 19 crystals without moments, the electronic permittivity was typically 2% from the measured one, and at worst 35% too low."}, "notes": ["The indices and the reflectance, at normal incidence, hold well below the gap and above the vibrations, and the polarisability is by Clausius and Mossotti's relation. A single permittivity is a mean over directions, and the single index and the reflectance follow from the mean electronic permittivity. The principal indices are listed lowest first, and the birefringence is their spread.", "Tensors have x along a and y in the plane of a and b, and a Born tensor is that of the atom at its site's listed position, with a row for each direction of the field. An element's sites are numbered in the structure's order.", "The structure's stability wasn't tested in HSE06.", "The values leave out spin–orbit coupling.", "The remaining notes are on the crystal's structure and ground state.", "In a wide-gap oxide of Ti, V, Nb, Ta, Mo or W, the gap in r²SCAN is typically 0 to 15% below the measured edge of absorption, by our tests."], "structure": {"cell": {"a": 12.874, "b": 6.27, "c": 7.874, "beta": 115.82}, "sites": [["Rb", "4i", 0.0104, 0, 0.2368], ["Rb", "4i", 0.3444, 0, 0.2553], ["W", "4i", 0.3257, 0, 0.7774], ["O", "4i", 0.1746, 0, 0.6258], ["O", "4i", 0.4097, 0, 0.6472], ["O", "8j", 0.1421, 0.2681, 0.0782]], "relaxed_in": "r²SCAN", "starting_structure": "a measured one from the Crystallography Open Database"}, "values": {"electronic_permittivity": 2.49, "refractive_index": 1.58, "principal_refractive_indices": [1.572, 1.579, 1.584], "birefringence": 0.012, "reflectance_below_the_gap": 0.05, "electronic_polarisability_Å3_per_formula_unit": 11.3, "electronic_permittivity_tensor": [[2.49, 0, 0], [0, 2.51, 0], [0, 0, 2.47]], "born_charges_e": [{"site": "Rb1", "mean": 1.32, "tensor": [[1.27, 0, 0.11], [0, 1.36, 0], [0.17, 0, 1.32]]}, {"site": "Rb2", "mean": 1.26, "tensor": [[1.33, 0, -0.11], [0, 1.17, 0], [-0.16, 0, 1.28]]}, {"site": "W", "mean": 3.31, "tensor": [[3.33, 0, 0.06], [0, 3.35, 0], [0.03, 0, 3.27]]}, {"site": "O1", "mean": -1.47, "tensor": [[-2.01, 0, -0.86], [0, -0.83, 0], [-0.9, 0, -1.58]]}, {"site": "O2", "mean": -1.48, "tensor": [[-2.21, 0, 0.78], [0, -0.79, 0], [0.8, 0, -1.44]]}, {"site": "O3", "mean": -1.47, "tensor": [[-0.86, 0.05, 0.01], [0.1, -2.13, -0.84], [0.03, -0.8, -1.42]]}]}, "ground_state": {"method": "r²SCAN", "program": "dft", "energy_above_hull_meV_per_atom": 0, "magnetic_order": "none"}, "run_times": {"this_property": ["HSE06 single point (14 atoms, 12 k-points): 6 s on 16 vCPUs (AMD EPYC).", "HSE06 DFPT permittivity and Born charges with their ground state (14 atoms, 12 k-points, further k-points of its own for the field's response): 53 s on 16 vCPUs (Intel Xeon).", "Together these used 16 vCPU-minutes."]}}